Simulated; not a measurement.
{"formula": "BaPtGa", "space_group": "P2_13", "property": "surface energy and work function", "of": {"face": "(1 1 1)", "terminations": ["3 Ba, with 3 Pt at 1.04 Å beneath it as cut", "3 Ga, with Pt at 0.39 Å beneath it as cut"]}, "method": {"name": "r²SCAN on a slab", "program": "dft", "known_error": "In our r²SCAN tests, work functions were 0.2 eV too low on average and up to 0.7 (37 faces of 16 crystals), and five elements' mean surface energies within 21% of measurement; compounds' are untested."}, "notes": ["The surface stress is rough: in our test on one face of a metal, it went from 0.8 to 1.9 N/m with the mesh and the thickness.", "The cut breaks 19.6 Ba–Ga (3.63 to 3.71 Å), 4.9 Ba–Pt (3.11 to 3.41 Å) and 3.7 Pt–Ga (2.48 Å) bonds per nm², for the two new faces together.", "The slab's two sides differ, so its energy and stress are their means, and any pair of numbers is in the order of the terminations.", "The slab is bare and stoichiometric. A learned potential (PET-OMat) chose its cut and starting positions, from which r²SCAN relaxed it, with its middle held. A reconstruction may have been missed, and no other thickness was tried.", "The values leave out spin–orbit coupling."], "structure": {"cell": {"a": 6.873}, "sites": [["Ba", "4a", 0.0954, 0.0954, 0.0954], ["Pt", "4a", 0.8338, 0.8338, 0.8338], ["Ga", "4a", 0.4006, 0.4006, 0.4006]], "relaxed_in": "r²SCAN", "starting_structure": "a calculated one, made by putting other elements into a structure from the Materials Project or the Crystallography Open Database and relaxing it with the learned potential PET-OMat", "slab": {"atoms": 36, "thickness_A": 11.9, "surface_cell": {"a": 9.72, "b": 9.72, "gamma": 60.0}}}, "values": {"mean_surface_energy_J_per_m2": 0.8, "work_function_eV": [2.17, 3.91], "mean_tensile_surface_stress_averaged_over_directions_N_per_m": 0.4, "outer_atoms_move_out_from_slab_middle_A": [{"Ba": -0.04}, {"Ga": -0.16}]}, "ground_state": {"method": "r²SCAN", "program": "dft", "energy_above_hull_meV_per_atom": 0, "magnetic_order": "none"}, "notes_on_the_results": {"notes": ["Another cut of this face gives 0.79 J/m², as the mean of its two sides."]}, "run_times": {"this_property": ["The learned potential PET-OMat, first guess at the structure, which DFT may not use (12 atoms): 8 s on 4 vCPUs (AMD EPYC).", "The learned potential PET-OMat, screening and relaxations of candidate slabs, 3 runs (at most 112 atoms): from 63 s (1 face) to 2.3 min (9 faces) on 16 vCPUs, summing to 4.6 min.", "r²SCAN relaxation in a fixed cell, 5 runs (cell with vacuum): from 23 s (36 atoms, 16 k-points, 5 steps) to 1.8 min (36 atoms, 24 k-points, 6 steps) on 16 vCPUs (AMD EPYC), summing to 4.7 min.", "r²SCAN single point, 6 runs: from 25 s (12 atoms, 640 k-points) to 2.2 min (24 atoms, 64 k-points, cell with vacuum) on 16 vCPUs, summing to 6.3 min.", "r²SCAN single point (12 atoms, 672 k-points): 3.0 min on 4 vCPUs (Intel Xeon 6975P-C).", "r²SCAN single point (12 atoms, 612 k-points): 5 s on one H100 GPU.", "Together these used 4.4 vCPU-hours and 5 s of an H100.", "These runs were for 5 cuts of its faces together."]}}